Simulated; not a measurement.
{"formula": "Cu2ZnSiTeS3", "space_group": "Cm", "property": "point defect", "of": {"defect": "F on Te's site"}, "method": {"name": "HSE06 supercell at one k-point, with the atoms held where r²SCAN left them after a search in PBEsol, and corrected for its size", "program": "VASP 6.6.1, with our DFT code for the band gap and the permittivities, and pydefect 0.10.1 for the correction"}, "notes": ["Charges from +1 to −1 were calculated, in a supercell of 48 atoms whose images lie 10.1 Å apart. There, at one mean-value k-point, away from Γ, VASP relaxed eleven defect structures with PBEsol, and then, with r²SCAN, the best at each charge that the defect held. A relaxation stops, often at its first step in the second functional, once it is predicted to gain under 4 meV more in the first or 8 meV in the second, and that gain is counted. One that runs out of steps may have up to 50 meV left. The size correction (after Kumagai and Oba) uses a static permittivity of 9.5 to 10.7 by axis.", "VASP then ran HSE06 on three of the defect's structures and on the perfect cell, with the atoms held. Those are the states that were stable in r²SCAN or might become so, and the hybrid hasn't tested any other charge. The valence-band top is the perfect cell's highest level, moved by r²SCAN's step from its k-point to the true top, and the gap of 1.8 eV is HSE06's by our DFT code. These values leave out spin–orbit coupling, which hardly changes the ground state's gap.", "Only the nearest neighbours are listed, so longer bonds may be left out.", "The remaining notes are on the crystal's structure and ground state.", "r²SCAN puts Cu's and Ag's filled d levels too high, so such a compound's gap is typically 0.6 to 1.1 eV too narrow, and can close."], "caution": "Some of these results are doubtful; see the notes after them.", "structure": {"cell": {"a": 7.723, "b": 7.565, "c": 6.612, "beta": 124.77}, "sites": [["Cu", "4b", 0, 0.2187, 0], ["Zn", "2a", 0.4912, 0, 0.46], ["Si", "2a", 0.9632, 0, 0.4617], ["Te", "2a", 0.3554, 0, 0.7403], ["S", "2a", 0.8618, 0, 0.7052], ["S", "4b", 0.3581, 0.2681, 0.2246]], "relaxed_in": "r²SCAN", "starting_structure": "a calculated one from the Open Quantum Materials Database"}, "values": {"host_band_gap_eV": 1.85, "stable_charges": null, "transition_levels": [{"charges": "+1/-1", "above_valence_band_eV": null, "below_conduction_band_eV": null}]}, "ground_state": {"method": "r²SCAN", "program": "our DFT code", "energy_above_hull_meV_per_atom": 50, "magnetic_order": "none"}, "notes_on_the_results": {"notes": ["As the Fermi level rises through the gap, the defect's charge seems to go from +1 to −1. (+1/−1) isn't settled: at a charge of 0, the study in r²SCAN, with self-interaction taken out, traps its electron, and the hybrid binds it less than that study does, and by under 0.6 eV if at all, on a structure from that study. Whatever that state's energy, the charges +1 and −1 cross 1.49 eV above the valence-band top and 0.35 eV below the conduction-band bottom, so the donor level is at least that deep. The charge of −1 may not be stable at all, since the state at a charge of 0 may lie lower.", "Counting from the valence-band top, the study from r²SCAN's energies, in the same gap, has (+1/−1) at 1.43 eV.", "At a charge of +1, it has 1 Si at 1.62 Å, where Te had 1 Si at 2.49 Å, 2 Cu at 2.56 Å and 1 Zn at 2.60 Å (of which 2 Cu are now 3.43 to 3.47 Å away and 1 Zn is now 3.26 Å away), and lies 1.0 Å off the site. At a charge of −1, it has 1 Zn at 1.93 Å and 2 Cu at 2.35 to 2.40 Å, where Te had 1 Si at 2.49 Å, 2 Cu at 2.56 Å and 1 Zn at 2.60 Å (of which 1 Si is now 3.04 Å away), and lies 0.9 Å off the site.", "These further numbers aren't settled. A state at a charge of 0 isn't counted, since a carrier is bound less than in r²SCAN with its self-interaction taken out. If it is counted, then by HSE06's own states, at +1, 0 and −1, the metastable (+1/0) lies 0.14 eV below the conduction-band bottom."], "on_the_method": {"known_error": "Twenty donors' levels were 0.13 eV from measured ones on average, but the eight deeper than 0.1 eV were 0.3 off and the worst 1.2."}}, "run_times": {"this_property": ["Our DFT code, r²SCAN single point (8 atoms, 60 k-points): 8 s on 4 vCPUs (AMD EPYC).", "Our DFT code, HSE06 single point with band energies (8 atoms, 100 k-points, bands at 3 k-points): 75 s on 16 vCPUs (AMD EPYC).", "Our DFT code, r²SCAN single point with band energies (8 atoms, 128 k-points, bands at 4 k-points): 14 s on 4 vCPUs (AMD EPYC).", "Our DFT code, r²SCAN DFPT Γ-point phonons, permittivity and Born charges with their ground state (8 atoms, 128 k-points, further k-points of its own for the field's response): 55 s on 16 vCPUs (AMD EPYC).", "pydefect, finite-size charge corrections, 16 runs: 2 to 3 s each on 4 vCPUs, summing to 35 s.", "Its runs, timed or not, include those on the perfect crystal, and the semilocal search for the defect's structures."]}}